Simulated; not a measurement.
{"formula": "CuPdSe2", "space_group": "Pmna", "property": "band gap", "method": {"name": "HSE06, without phonons or spin–orbit coupling", "program": "dft", "known_error": "In our tests HSE06 closed several narrow gaps, of up to 0.3 eV, and an optical one of 0.75 eV. A zero can also be false where the real crystal has a lower symmetry."}, "notes": ["The calculation keeps the crystal's symmetry, so it could miss a gap that needs orbitals or charges to order, or atoms to pair."], "values": {"band_gap_eV": 0.0}, "structure": {"cell": {"a": 6.358, "b": 5.075, "c": 5.304}, "sites": [["Cu", "2a", 0, 0, 0], ["Pd", "2c", 0.5, 0.5, 0], ["Se", "4g", 0.25, 0.2423, 0.25]], "relaxed_in": "r²SCAN", "starting_structure": "a calculated one, made by putting other elements into a structure from the Materials Project or the Crystallography Open Database and relaxing it with the learned potential PET-OMat"}, "ground_state": {"method": "r²SCAN", "program": "dft", "energy_above_hull_meV_per_atom": 35, "band_gap_eV": 0.0, "magnetic_order": "none"}, "run_times": {"this_property": ["HSE06 single point with band energies (8 atoms, 108 k-points, bands at 8 k-points): 20 s on 16 vCPUs (AMD EPYC).", "HSE06 single point (8 atoms, 108 k-points): 20 s on 16 vCPUs (Intel Xeon).", "Together these used 11 vCPU-minutes."]}}